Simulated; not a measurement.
{"property": "core-level binding energies and their shifts (XPS)", "surface": "bare C54-TiSi₂(001)", "species": "SiMe3(NMe2) ((dimethylamino)trimethylsilane), adsorbed whole. Its N is bonded to 1 Ti of the surface. Within the slab 2 Si–Si and 2 Si–Ti bonds opened and 1 Si–Ti and 1 Si–Si bonds formed.", "structure_from": "r²SCAN+rVV10 in our DFT code relaxed it, after a search with a learned potential. It's the lowest structure found in which the adsorbate stays whole, and its reactions, which may lead lower, weren't searched for. In that functional it lies at -1.13 eV from the clean slab and the free adsorbate.", "series": ["Core levels after adsorption of trimethylsilyl compounds, Me3SiX, on bare C54-TiSi₂(001), changing the group X", "Core levels after adsorption of SiMe3(NMe2) on bare silicides and aluminides, changing the compound"], "slab": "The slab was cut from the bulk crystal, with 4 atomic layers. The lowest 2 are held at the bulk's places. Here its cell has 32 Ti, 65 Si, 5 C, 15 H and N in all, on 1.57 nm², which makes 0.64 of the added species per nm². This four-layer slab takes a slight (2×1) distortion, which is calculated and not a measured one. The clean face is metastable, as a rearranged form of a slab of 96 atoms lies about 1.1 eV lower in r²SCAN+rVV10.", "definition": "A binding energy is the energy that takes one electron out of that atom's core shell, with the other electrons relaxed and the nuclei held, as in the main line of an X-ray photoelectron spectrum (XPS). It counts from the Fermi level. For a shift from a gas, the clean face's work function is added. A shift is this line less the other, so that a positive one is a higher binding energy. Its initial-state part is the change in the depth of the shell's Kohn–Sham level without a hole, and its final-state part is the rest, which is negative where the hole is better screened. Satellites, multiplets and vibrations are left out.", "method": "Plane-wave PAW DFT in VASP 6.6.1, in r²SCAN, RPBE and PBEsol, all on that one structure, with a cutoff of 450 eV, real-space projectors, Gaussian smearing of 0.15 eV, a Γ-centred 3×3 mesh, and the Coulomb kernel cut off across the vacuum. The PAW files are Ti_sv, Si_GW, C, H and N_GW. Each energy is the difference of two self-consistent total energies, with and without the hole (ΔSCF). The hole is spherical and has no spin, and the rest of the core is frozen. The runs have no spin. The electron goes to the Fermi level. Our own classical correction, for a charge and its mirror image with the calculated dipole, takes out the repulsion of the hole's periodic images. Charges are Bader's, from critic2, and count the hole's own. They're only a rough guide to a shift, since a hole makes its atom's basin swell, and the border between two atoms of one element moves easily. So a species' gain of Bader electrons overstates what the hole draws from the slab, most of all where its atom is bonded to the surface. A bond here is a distance within about 0.4 Å of the sum of two covalent radii.", "scale": "The calculation gives only differences, so each functional is made to match one measured line of each element, which no shift depends on: Si 2p3/2 at 107.1 eV in SiH4 gas (our estimate from the 107.3 eV that Ozaki et al., 2016 give for Si 2p, which we take for the doublet's centre); N 1s at 405.52 eV in NH3 gas (as given by Jana and Herbert, 2023); C 1s at 290.84 eV in CH4 gas (as given by Wang and Chong, 2025); Ti 2p3/2 at 453.8 eV from the Fermi level in titanium (as given by the X-Ray Data Booklet).", "known_errors": "Our lab check was on faces of metals, clean and with atoms or small molecules. r²SCAN missed 19 measured shifts of the substrate's own top atoms by 0.07 eV on average, or 20% of their mean size (RPBE by 0.06 eV and PBEsol by 0.06 eV), and by 0.1 at most, and had the right sign in 15 of the 15 of 0.2 eV or more. It missed 34 binding energies by 0.20 eV on average, or 0.05% (RPBE by 0.26 eV and PBEsol by 0.27 eV), and by 0.7 at most. In a change of those from one species or surface to another it missed by 0.29 eV, or 23% of the changes' mean size. That met our own marks. It had no case like this one, with such a species on this sort of substrate, so these values' errors may be larger. The scale of Ti is set in a metallic crystal, and carries over to other materials less well. On such scales r²SCAN's binding energies of gases were off from measurements by -0.1 to +0.1 eV for Sn, -1.2 to -0.3 eV for Ti, -1.1 to -0.3 eV for Cr, +0.3 to +0.4 eV for Fe and +0.2 to +0.9 eV for Co (at most 0.3%), and no other element was tested. A distance between such a line and another element's has that error too, and shifts between like compounds should be surer. On the molecules by which we chose the PAW files, r²SCAN's shifts differed on average from those of all-electron PySCF, whose whole core relaxes, by 0.18 eV for Si (7%; 6 molecules; 0.11 eV in the final-state part alone), 0.04 eV for N (1%; 8 molecules; 0.02 eV in the final-state part alone), 0.05 eV for C (1%; 10 molecules; 0.03 eV in the final-state part alone) and 0.09 eV for Ti (3%; 3 molecules; 0.10 eV in the final-state part alone). In tests on Al, Cu or Ru, a line moved by 0.02 eV on average and 0.07 at most with the holes twice as far apart, at the same coverage (6 holes, in PBEsol); by 0.01 eV on average and 0.02 at most with a finer k-mesh (6 holes, in PBEsol); by 0.04 eV on average and 0.14 at most with a cutoff of 600 eV and exact projectors (6 holes, in r²SCAN). At the top of a tall species the holes' distance moved one by 0.11 eV. No thicker slab of a metal was tested. No shift of a surface species from a free molecule was checked against measurements, and such a one also has the error of the face's vacuum level. The lines are for this coverage, and include the field of the species in the other cells. In three PBEsol tests outside metals, a quarter of the coverage moved a line by 0.14 to 0.37 eV, or 14 to 27% of the species' change to the vacuum level. A line also depends on its structure: bonds 0.02 Å shorter moved one molecule's Hf 4f by 0.22 eV.", "substrate": {"about": "Its own lines are of a hole in a supercell of 108 atoms of the bulk crystal, at the slab's calculated lattice. The scales' crystals have lattices of their own, so even a pure metal's line can differ a little from the one that sets its scale.", "binding_energy_eV": {"Ti 2p3/2": {"r²SCAN": 453.35, "RPBE": 453.39, "PBEsol": 453.36}, "Si 2p3/2": {"r²SCAN": 98.97, "RPBE": 99.08, "PBEsol": 99.16}}, "clean_face's_work_function_eV": {"r²SCAN": 3.76, "RPBE": 3.66, "PBEsol": 3.84}, "work_function_with_the_species_in_r²SCAN_eV": 3.23}, "lines": [{"line": "Si 2p3/2", "atom": "Si1", "which_is": "Si in SiMe3(NMe2), bonded to N and 3 C", "atoms_like_it_with_itself": 1, "bond_lengths_ang": {"N": [1.83], "C": [1.86, 1.87, 1.88]}, "height_over_the_clean_face's_outermost_heavy_atom_ang": 3.5, "doubt": "With a hole in every cell the work function is under 2 eV, so the species probably draws too many electrons. In one such test, putting the holes twice as far apart cut those by 30%, and the line by 0.11 eV.", "binding_energy_eV": {"r²SCAN": 101.72, "RPBE": 101.67, "PBEsol": 101.61}, "shifts": [{"from": "the substrate's own line", "eV": {"r²SCAN": 2.75, "RPBE": 2.59, "PBEsol": 2.45}, "initial-state_part_in_r²SCAN_eV": 0.88, "final-state_part_in_r²SCAN_eV": 1.87}, {"from": "free SiMe3(NMe2)'s Si bonded to N and 3 C", "eV": {"r²SCAN": -0.37, "RPBE": -0.46, "PBEsol": -0.4}, "initial-state_part_in_r²SCAN_eV": 1.26, "final-state_part_in_r²SCAN_eV": -1.63}], "in_r²SCAN": {"bader_charge_without_and_with_the_hole_e": [2.83, 2.0], "species'_gain_of_bader_electrons_with_the_hole": 0.29, "correction_for_the_hole's_images_already_included_eV": -0.11}}, {"line": "N 1s", "atom": "N2", "which_is": "N in SiMe3(NMe2), bonded to 2 C and Si, and to Ti of the surface", "atoms_like_it_with_itself": 1, "bond_lengths_ang": {"C": [1.49, 1.49], "Si": [1.83], "surface Ti": [2.4]}, "height_over_the_clean_face's_outermost_heavy_atom_ang": 2.6, "binding_energy_eV": {"r²SCAN": 399.9, "RPBE": 399.86, "PBEsol": 399.96}, "shifts": [{"from": "free SiMe3(NMe2)'s N bonded to 2 C and Si", "eV": {"r²SCAN": -0.07, "RPBE": -0.17, "PBEsol": -0.09}, "initial-state_part_in_r²SCAN_eV": 2.04, "final-state_part_in_r²SCAN_eV": -2.11}], "in_r²SCAN": {"bader_charge_without_and_with_the_hole_e": [-1.47, -1.31], "species'_gain_of_bader_electrons_with_the_hole": 0.28, "correction_for_the_hole's_images_already_included_eV": -0.06}}, {"line": "C 1s", "atom": "C3", "which_is": "C in SiMe3(NMe2), bonded to 3 H and Si", "atoms_like_it_with_itself": 3, "bond_lengths_ang": {"H": [1.09, 1.09, 1.09], "Si": [1.88]}, "height_over_the_clean_face's_outermost_heavy_atom_ang": 5.3, "doubt": "With a hole in every cell the work function is under 2 eV, so the species probably draws too many electrons. In one such test, putting the holes twice as far apart cut those by 30%, and the line by 0.11 eV. The hole draws much of an electron from the slab, although it lies over 4 Å above the surface. That state may be weak in a spectrum, whose main line would then lie higher.", "binding_energy_eV": {"r²SCAN": 285.59, "RPBE": 285.45, "PBEsol": 285.49}, "shifts": [{"from": "free SiMe3(NMe2)'s C bonded to 3 H and Si (the one at 289.62 eV in r²SCAN, 1.88 Å from its heavy neighbour)", "eV": {"r²SCAN": -0.27, "RPBE": -0.49, "PBEsol": -0.36}, "initial-state_part_in_r²SCAN_eV": 0.92, "final-state_part_in_r²SCAN_eV": -1.19}], "in_r²SCAN": {"bader_charge_without_and_with_the_hole_e": [-0.76, -1.41], "species'_gain_of_bader_electrons_with_the_hole": 0.51, "range_of_the_like_atoms'_initial-state_shifts_from_this_one_eV": [-0.13, 0.11], "correction_for_the_hole's_images_already_included_eV": -0.09}}, {"line": "C 1s", "atom": "C4", "which_is": "C in SiMe3(NMe2), bonded to 3 H and N", "atoms_like_it_with_itself": 2, "bond_lengths_ang": {"H": [1.09, 1.09, 1.1], "N": [1.49]}, "height_over_the_clean_face's_outermost_heavy_atom_ang": 3.1, "binding_energy_eV": {"r²SCAN": 286.27, "RPBE": 286.21, "PBEsol": 286.14}, "shifts": [{"from": "free SiMe3(NMe2)'s C bonded to 3 H and N", "eV": {"r²SCAN": -1.13, "RPBE": -1.22, "PBEsol": -1.16}, "initial-state_part_in_r²SCAN_eV": 0.89, "final-state_part_in_r²SCAN_eV": -2.02}], "in_r²SCAN": {"bader_charge_without_and_with_the_hole_e": [0.27, -0.83], "species'_gain_of_bader_electrons_with_the_hole": 0.31, "range_of_the_like_atoms'_initial-state_shifts_from_this_one_eV": [0.0, 0.06], "correction_for_the_hole's_images_already_included_eV": -0.06}}, {"line": "Ti 2p3/2", "atom": "Ti5", "which_is": "surface Ti bonded to 7 Si, and to N of the species", "atoms_like_it_with_itself": 1, "bond_lengths_ang": {"Si": "2.60 to 2.96", "species N": [2.4]}, "height_over_the_clean_face's_outermost_heavy_atom_ang": 0.2, "binding_energy_eV": {"r²SCAN": 454.14, "RPBE": 454.11, "PBEsol": 454.09}, "shifts": [{"from": "the substrate's own line", "eV": {"r²SCAN": 0.79, "RPBE": 0.72, "PBEsol": 0.73}, "initial-state_part_in_r²SCAN_eV": 1.19, "final-state_part_in_r²SCAN_eV": -0.4}], "in_r²SCAN": {"bader_charge_without_and_with_the_hole_e": [1.33, 0.93], "correction_for_the_hole's_images_already_included_eV": 0.0}}], "agreement_of_the_functionals": {"shifts_whose_sign_they_agree_on": 5, "shifts_whose_sign_they_disagree_on": 0, "other_shifts_within_0.1_eV_of_zero_in_one_or_more": 1, "their_mean_span": "0.14 eV, or 16% of the shifts' mean size"}, "clean_face's_top_atoms'_binding_energies_in_r²SCAN_eV": ["Si bonded to 2 Si and 4 Ti, 0.1 Å deep: 99.04", "Ti bonded to 8 Si, 0.1 Å deep: 453.74", "Ti bonded to 10 Si, 2.2 Å deep: 453.35", "Ti bonded to 10 Si, 2.1 Å deep: 453.68", "Si bonded to 2 Si and 5 Ti, 2.2 Å deep: 99.11"], "structure": {"about": "In Å, with z along the outward normal. The atoms with lines are numbered, and the rest of the species and the slab's nearest atoms follow.", "cell_ang": [[12.547, 0.0, 0.0], [-1.763, 12.492, 0.0], [0.0, 0.0, 23.0]], "atoms": ["Si1 0.00 0.00 0.00", "N2 -0.42 1.55 -0.89", "C3 0.18 0.42 1.82", "C4 0.46 2.63 -0.36", "Ti5 -0.36 1.63 -3.29", "C -1.42 -1.20 -0.16", "H -1.88 -1.19 -1.14", "H -1.05 -2.22 0.02", "H -2.19 -1.00 0.59", "C 1.65 -0.75 -0.48", "H 1.52 -1.48 -1.28", "H 2.05 -1.27 0.39", "H 2.39 -0.01 -0.80", "H 1.11 0.95 2.04", "H 0.22 -0.53 2.36", "H -0.65 0.99 2.24", "C -1.81 1.90 -0.48", "H -2.52 1.18 -0.89", "H -2.06 2.89 -0.87", "H -1.92 1.92 0.61", "H 1.50 2.39 -0.56", "H 0.31 2.76 0.71", "H 0.22 3.57 -0.86", "Si -0.02 -0.92 -3.62", "Si 1.36 3.61 -3.57", "Si -0.95 2.81 -5.61", "Si 2.21 0.96 -3.61", "Ti 2.87 -1.63 -3.60", "Si -0.06 0.29 -5.65", "Si -1.32 4.20 -3.52", "Si -3.26 2.15 -3.62", "Si -3.20 -1.47 -3.85", "Ti -1.33 -3.26 -3.54", "Ti 1.75 2.29 -5.72", "Si 1.37 -3.92 -3.57", "Ti -2.75 0.72 -5.63", "Si -3.91 -3.49 -2.79", "Si 4.66 0.23 -3.46"]}, "run_times": ["the ground state of a slab in VASP, in PBEsol and then RPBE and then r²SCAN (118 atoms): 2,023 s on 16 vCPUs (AMD EPYC).", "a core hole of a slab in VASP, in PBEsol and then RPBE and then r²SCAN, 5 runs (118 atoms): 3,439 to 5,795 s each on 16 vCPUs (AMD EPYC, Intel Xeon)."]}